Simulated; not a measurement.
{"formula": "TiO2", "space_group": "Pnma", "property": "Bader charges", "method": {"name": "r²SCAN, with Bader's analysis of the density", "program": "our DFT code", "known_error": "In our tests on over 100 crystals, our DFT code's and VASP's mean charges of an element differed by 0.01 e in the median, and by about 0.3 e at most, in perchlorates, where our DFT code's match a calculation with all the electrons."}, "notes": ["Sites are numbered by element in the order of the structure's list, and are given only where an element's atoms differ by 0.05 e or more.", "A Bader charge is not an oxidation state: in a salt it's usually smaller, and in an alloy it also counts how the atoms share the space.", "Our own script averages the atoms' charges, and gives any maximum of the density on a bond between two like atoms of a non-metal or metalloid to those atoms.", "The remaining notes are on the crystal's structure and ground state.", "A crystal with this formula and space group has been made, but this one began from another, predicted structure, and needn't have the same arrangement of atoms.", "The gap in r²SCAN is typically 20 to 30% too narrow, by our tests."], "structure": {"cell": {"a": 18.728, "b": 2.96, "c": 4.691}, "sites": [["Ti", "4c", 0.0697, 0.25, 0.0536], ["Ti", "4c", 0.3114, 0.25, 0.0521], ["O", "4c", 0.1404, 0.25, 0.3444], ["O", "4c", 0.2378, 0.25, 0.7235], ["O", "4c", 0.3841, 0.25, 0.3354], ["O", "4c", 0.4823, 0.25, 0.7085]], "relaxed_in": "r²SCAN", "starting_structure": "a calculated one from the Materials Project"}, "values": {"mean_charges_e": {"Ti": 2.36, "O": -1.18}, "charges_of_unlike_sites_e": {"O1": -1.2, "O2": -1.19, "O3": -1.2, "O4": -1.14}, "mean_basin_volumes_Å3": {"Ti": 6.9, "O": 12.8}}, "ground_state": {"method": "r²SCAN", "program": "our DFT code", "energy_above_hull_meV_per_atom": 39, "magnetic_order": "none"}, "notes_on_the_results": {"notes": ["The remaining notes are on the crystal's structure and ground state.", "The crystal lies 39 meV per atom above another structure of this formula, a measured one (COD 7206075) in space group I4_1/amd."]}, "run_times": {"this_property": ["Our DFT code, r²SCAN single point with Bader charges (24 atoms, 140 k-points): 36 s on 4 vCPUs (AMD EPYC)."]}}